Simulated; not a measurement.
{"formula": "Ti4MnPt5", "space_group": "Pmmm", "property": "orbital make-up of the electronic states", "method": {"name": "r²SCAN, with Löwdin's projections of the states", "program": "our DFT code", "known_error": "In our tests on 61 crystals, our DFT code and VASP agreed within 0.05 eV on a centre and 1 point on a share nine times in ten, but another choice of orbitals often changes a share by 10 to 60% of itself, and typically moves a centre by 0.1 eV, or by 0.3 for an early metal's d and 0.7 for a metal's p."}, "notes": ["Our DFT code projects the states on free atoms' orbitals, made orthogonal by Löwdin's method, and our own script averages over energy, so counts and shares are approximate.", "A shell's centre is the mean energy of the middle 80% of its filled states, over all its element's atoms, and its marks are the means around their 10% and 90% points. Its count includes its share of the bonds, so a formally empty shell has one too.", "Energies are from the Fermi level, and states are counted down to −12 eV, or −17 for Ti 3d. A shell may have gaps between its marks, so its centre is a mean and needn't be a level. Weight in a distant band can pull a mark far out, and the centre too.", "Densities of states are of both spins, and are converged to about 5%, except beside narrow peaks and in dips. Those at the Fermi level are averaged over about 0.1 eV, so beside a steep edge they take in its tail.", "The rest of the states lies in shells that aren't named, such as most elements' outer s, or in no orbital, as between the atoms. Most metals' empty p shells aren't projected on, so their neighbours' counts and shares take in part of that weight.", "These states are calculated without spin–orbit coupling, which would split Pt 5d.", "The remaining notes are on the crystal's structure and ground state.", "r²SCAN can give a metal moments that are too large, or that the real one lacks, and can choose the wrong order."], "caution": "The crystal's structure or ground state is in some doubt; see the notes after the results.", "structure": {"cell": {"a": 2.828, "b": 3.83, "c": 14.079}, "sites": [["Ti", "2q", 0, 0, 0.1974], ["Ti", "2q", 0, 0, 0.3992], ["Mn", "1a", 0, 0, 0], ["Pt", "1h", 0.5, 0.5, 0.5], ["Pt", "2t", 0.5, 0.5, 0.0994], ["Pt", "2t", 0.5, 0.5, 0.2997]], "relaxed_in": "r²SCAN", "starting_structure": "a calculated one from the Alexandria database"}, "values": {"filled_shells": {"Ti 3d": {"electrons_per_atom": 2.9, "centre_eV": -2.24, "lower_mark_eV": -5.5, "upper_mark_eV": -0.3}, "Mn 3d": {"electrons_per_atom": 5.5, "centre_eV": -3.05, "lower_mark_eV": -5.3, "upper_mark_eV": -1.3}, "Pt 5d": {"electrons_per_atom": 8.9, "centre_eV": -4.15, "lower_mark_eV": -5.8, "upper_mark_eV": -2.2}}, "states_at_the_fermi_level_per_eV_per_atom": 0.59, "mean_states_per_eV_per_atom_in_ranges_from_the_fermi_level": {"−1.5 to 0 eV": 0.67, "−0.3 to 0 eV": 0.62, "0 to 0.3 eV": 0.6, "0 to 1.5 eV": 0.94}, "shares_at_the_fermi_level_percent": {"Ti 3d": 63, "Pt 5d": 18, "Mn 3d": 6, "the rest": 13}, "states_at_the_fermi_level_per_eV_per_atom_of_its_element": {"Ti 3d": 0.93, "Mn 3d": 0.34, "Pt 5d": 0.22}}, "ground_state": {"method": "r²SCAN", "program": "our DFT code", "energy_above_hull_meV_per_atom": 21, "magnetic_order": "ferrimagnetic", "kind_of_order_is_decided_in_this_method": false}, "repeats": [{"of": "the analysis of the shells", "report": ["Our own script projected VASP's r²SCAN states of our DFT code's structure on free atoms' orbitals, made orthogonal by Löwdin's method, so counts and shares are approximate.", "Filled states per atom, of the shells that this analysis covers, with their centre, and in brackets their mean energies around the 10% and the 90% mark: Ti 3d, 2.9 electrons at −2.24 eV (−5.50 to −0.30); Mn 3d, 5.5 electrons at −3.06 eV (−5.28 to −1.28); Pt 5d, 8.9 electrons at −4.14 eV (−5.81 to −2.17).", "Energies are from the Fermi level, and states are counted down to −12 eV, or −17 for Ti 3d. A shell may have gaps between its marks, and a little weight in a distant band can pull either one far out."]}, {"of": "the analysis of the Fermi level", "report": ["Our own script projected VASP's r²SCAN states of our DFT code's structure on free atoms' orbitals, made orthogonal by Löwdin's method, so counts and shares are approximate.", "States at the Fermi level, per eV and per atom of each element: Ti 3d 0.913, Mn 3d 0.329 and Pt 5d 0.215. So the states there are 63% Ti 3d, 6% Mn 3d, 18% Pt 5d and 13% in other orbitals.", "All the states, of both spins, per eV and atom: 0.583 at the Fermi level. Below it they average 0.614 over 0.3 eV and 0.673 over 1.5 eV, and above it 0.602 and 0.940.", "Within 1.5 eV of the Fermi level, and averaged over about 0.1 eV, that density is highest (1.23) at +1.25 eV. It is lowest (0.58) at the Fermi level."]}], "notes_on_the_results": {"notes": ["Within 1.5 eV of the Fermi level the density of states, per eV and atom and averaged over about 0.1 eV, is highest (1.23) at +1.25 eV. Within 1.5 eV of the Fermi level it is lowest (0.59) at the Fermi level.", "The remaining notes are on the crystal's structure and ground state.", "The crystal's relaxation began in space group P4/mmm with 10 atoms in the primitive cell, and didn't keep that symmetry.", "The magnetic order is undecided, since an order that lay near or below parallel spins in rougher runs has no final run on this structure."]}, "run_times": {"this_property": ["Our DFT code, r²SCAN single point with density of states (20 atoms, 441 k-points, 2,448-point k-mesh for the density of states, spin-polarised): 4.9 min on 16 vCPUs (AMD EPYC)."]}}